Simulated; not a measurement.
{"formula": "La3Sc7Ir4", "space_group": "C2/m", "property": "Mössbauer parameters", "of": {"nucleus": "193Ir"}, "method": {"name": "r²SCAN", "program": "dft", "known_error": "These runs use the DFT code's usual PAW data, as the ground state did."}, "notes": ["The hyperfine field rests on the calculated magnetic order, leaves out its orbital and dipolar parts, which can be as large, and isn't given as a value. It has hardly been tested at this nucleus, and may be several times off.", "Spin–orbit coupling is left out, which can move the gradients at and beside Ir. In our tests it moved some heavy elements' by next to nothing, and Bi's in Bi₂Se₃ by over half.", "The gradients are those of the magnetic state, whose order, uneven filling of the orbitals or slight distortion can give a site a gradient or an asymmetry that the structure's symmetry forbids.", "The remaining notes are on the crystal's structure and ground state.", "r²SCAN can give a metal moments that are too large, or that the real one lacks, and can choose the wrong order."], "caution": "The crystal's structure or ground state is in some doubt; see the notes after the results.", "structure": {"cell": {"a": 17.06, "b": 4.413, "c": 10.846, "beta": 127.32}, "sites": [["La", "2a", 0, 0, 0], ["La", "4i", 0.3043, 0, 0.3053], ["Sc", "2c", 0, 0, 0.5], ["Sc", "4i", 0.1662, 0, 0.4222], ["Sc", "4i", 0.305, 0, 0.9705], ["Sc", "4i", 0.4941, 0, 0.7137], ["Ir", "4i", 0.1079, 0, 0.8451], ["Ir", "4i", 0.3314, 0, 0.7185]], "relaxed_in": "r²SCAN", "starting_structure": "a calculated one from the Alexandria database"}, "values": {"sites": {"Ir1": {"isomer_shift_mm_per_s": 2.36, "quadrupole_splitting_mm_per_s": -2.41, "Vzz_1e21_V_per_m2": -14.9, "asymmetry": 0.56, "Vzz_axis": "towards a neighbouring Sc", "contact_hyperfine_field_T": null}, "Ir2": {"isomer_shift_mm_per_s": 2.54, "quadrupole_splitting_mm_per_s": -2.55, "Vzz_1e21_V_per_m2": -15.7, "asymmetry": 0.56, "Vzz_axis": "along c", "contact_hyperfine_field_T": null}}, "mean_isomer_shift_mm_per_s": 2.45}, "ground_state": {"method": "r²SCAN", "program": "dft", "energy_above_hull_meV_per_atom": 100, "magnetic_order": "antiferromagnetic", "kind_of_order_is_decided_in_this_method": false}, "notes_on_the_results": {"notes": ["The parameters are for atoms at rest. Velocities are for the γ ray of 73 keV. The splitting has the sign of eQVzz, for the ground level's tabulated quadrupole moment Q of +751 mb (Stone, IAEA, INDC(NDS)-0833, 2021). A site's number counts its element's sites in the structure's order.", "At Ir1 the calculation gives a contact hyperfine field of size 3.9 T.", "At Ir2 the calculation gives a contact hyperfine field of size 0.2 T.", "By Löwdin's projections in the DFT code, Ir1's d orbitals hold 8.17 electrons, and dxy + dx²−y² − (dxz + dyz)/2 − dz² is −0.01, with z along the axis of Vzz; Ir2's d orbitals hold 8.18 electrons, and dxy + dx²−y² − (dxz + dyz)/2 − dz² is +0.01, with z along the axis of Vzz. These counts move charge from anions to cations, so they compare only between sites with like neighbours, and to about 0.03 electron. A positive imbalance makes Vzz more positive, but uneven p orbitals, which aren't counted, often outweigh it.", "The isomer shift is against Ir metal, from the density at the nucleus by a straight line that is fitted to the measured shifts of 7 sites. So few sites make the known error itself unsure, and five of them are complex ions, which we calculated in salts of our own choice.", "The remaining notes are on the crystal's structure and ground state.", "The magnetic order is undecided, since the lowest states are too close to rank with confidence."]}, "run_times": {"this_property": ["r²SCAN single point with electric field gradients (28 atoms, 160 k-points, spin-polarised): 2.9 min on 16 vCPUs (Intel Xeon).", "r²SCAN single point with electric field gradients on a coarser k-mesh as a check (28 atoms, 80 k-points, spin-polarised): 2.3 min on 16 vCPUs (Intel Xeon).", "r²SCAN single point (28 atoms, 160 k-points, spin-polarised): 4.4 min on 16 vCPUs (AMD EPYC).", "Together these used 2.6 vCPU-hours."]}}